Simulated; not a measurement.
{"property": "hyperfine couplings of a paramagnetic defect, as ESR and ENDOR would see them", "host": "4H-SiC", "formula": "SiC", "defect": "B on a site of Si next to Ga on a site of Si", "symbol": "B_Si–Ga_Si", "charge": -1, "spin_S": "1/2", "lies_on": "the hexagonal site of Si and the hexagonal site of Si", "method": "Every coupling is calculated by DFT, and not measured, in the plane-wave PAW program VASP 6.6.1 (a patched build), with the tensors as in Szász, Hornos, Marsman and Gali (Phys. Rev. B 88, 075202). Each is under its method's name: the screened hybrid HSE06; DD-PBE0, an unscreened hybrid with a share of 1/ε∞ = 0.151 of exact exchange (with ε∞ from r²SCAN in our DFT code); the meta-GGA r²SCAN; or the GGA PBEsol. With less exact exchange a trapped carrier tends to spread further. The cell has 160 sites, on r²SCAN's lattice from our DFT code, with the Γ point alone, a cutoff of 405 eV and the PAW files B, C, Ga_d_GW and Si_GW. The starting structure and the spin came from an earlier search over sites, shapes and spins, in r²SCAN and HSE06 in our DFT code. HSE06 relaxed it at that spin, aiming at forces under 0.05 eV/Å. Each method was then made self-consistent at that one structure and spin, from HSE06's orbitals. To show the one k-point's error, which is probably smaller in the hybrids, PBEsol was also run on a 2×2×2 Monkhorst–Pack mesh. The contact term includes VASP's perturbative term for the core's polarisation at B and C, which VASP finds with a GGA's potential in every method. It leaves out the frozen core's polarisation at Ga and Si. The calculation is scalar-relativistic, with no spin–orbit coupling, and so has no g shift and no orbital term. It has no vibrations either. Nuclear spins, moments and abundances are from EasySpin's table, after Stone (IAEA INDC(NDS)-0658 and 0650).", "lab_check": "For nuclei other than transition-metal guests' own, the method passed its check against 73 measured couplings of 45 centres: HSE06's median error in a coupling's size was 7%, with 65 within 30%. DD-PBE0's was 7%, r²SCAN's 10% and PBEsol's 19%. HSE06's median error in 16 measured quadrupole couplings' sizes was 8%, and 58 of 71 centres had the point group of their source's model. Signs weren't checked, and many of the measured values were read from abstracts or from others' tables. Another 8 measured centres have no finished calculation.", "known_error": "In tests in HSE06 on a few centres, the largest coupling of the atom with the most spin changed by up to 7% in a cell twice as large (5 centres, in SiC, AlN, Si₃N₄ and HfO₂), by up to 3% with a higher cutoff and finer grids (9 centres), and by under 1% when relaxed further (10). In the first two of those tests, weaker couplings changed by up to 11% and 6%. All of those were at the Γ point. For five more centres in smaller cells of InGaZnO₄, In₂O₃ and ZnO, three of them at a mean-value point, the higher cutoff and finer grids changed none by over 4%. In narrower gaps the spin reaches further, and the errors are larger: for Se⁺ in Si, in PBEsol, 512 sites on a mesh changed the nearest Si's coupling by about 20%, and a weaker one by over a factor of two. Each PAW file was tested on a few small radicals or free ions, against all-electron X2C in PySCF in the same functional, with the coupling's operator by our own code. Each isotope below has VASP's error in a for the worst test with s-like spin, and for the worst with pure p or d spin, whose a comes from polarisation alone, where there was such a test. Those errors are percentages of the all-electron HSE06 value, and a positive one lies on the side away from zero. With p or d spin, much of r²SCAN's and PBEsol's difference from HSE06 in a is this error in the core's treatment, so b and the atoms' spins compare the functionals more fairly. The field gradients weren't tested in that way. Quadrupole couplings of B, Zn, Ga, Ge and In may be somewhat off. Searching 61 defects again, with three times the random moves, found a lower state at 7 of their 183 stable charges (4%).", "definitions": "Couplings are for H = S·A·I, with the state's whole spin S, and include the sign of the isotope's magnetic moment. The isotropic part a is the contact term. The axial part b is half of the dipolar principal value of largest size, so an axial tensor has a + 2b along its axis and a − b across it. At g = 2, 28.0 MHz splits a line by 1 mT. Vzz is the electric field gradient's principal value of largest size, and η is |Vxx − Vyy|/|Vzz|. In the methods other than HSE06, b and Vzz are from the principal values whose axes lie nearest to HSE06's. An atom's spin is the net spin, in electrons, of all the space that is nearer to it than to any other atom, so a vacancy's is shared among its neighbours. The parts by angular momentum are those within its PAW sphere, which misses much of a diffuse orbital and can take in some of a neighbour's. Places are in Å from the defect's middle. They and the axes are in the Cartesian frame of the primitive cell below. A small v is a vacancy.", "structure_in_HSE06": {"in_words": "One Ga lies on a 4-fold site of Si, with 4 C at 1.98 to 2.15 Å. One B lies on a 4-fold site of Si, with 4 C at 1.67 to 1.82 Å. Those two atoms are 3.08 Å apart.", "atoms_as_element_x_y_z_spin": ["Ga 0.77 1.33 0.01 0.07", "B -0.77 -1.33 -0.01 0.00", "C 0.64 -0.71 -0.66 0.39", "C -2.20 -0.52 -0.61 0.02", "C -0.76 -1.35 1.76 0.01", "C -0.75 -3.04 -0.62 0.11", "C 0.78 1.30 1.98 0.03", "C -0.85 2.23 -0.70 0.06", "C 2.41 2.23 -0.69 0.03"]}, "spin_on_all_atoms_by_element": {"HSE06": {"B": 0.0, "C": 0.89, "Ga": 0.07, "Si": 0.04}, "DD-PBE0": {"B": 0.01, "C": 0.88, "Ga": 0.06, "Si": 0.05}, "r²SCAN": {"B": 0.0, "C": 0.91, "Ga": 0.06, "Si": 0.04}, "PBEsol": {"B": 0.01, "C": 0.86, "Ga": 0.05, "Si": 0.07}, "PBEsol on the mesh": {"B": 0.01, "C": 0.85, "Ga": 0.06, "Si": 0.08}}, "isotopes": {"⁶⁹Ga": {"I": "3/2", "γ/2π_MHz/T": 10.248, "Q_barn": 0.171, "natural_abundance_percent": 60.108, "tests_on_radicals": {"with s-like spin": {"all_electron_a_in_HSE06_MHz": 1783, "VASP's_error_percent": {"HSE06": -1, "r²SCAN": -3, "PBEsol": 0}}, "with pure p spin": {"all_electron_a_in_HSE06_MHz": -310, "VASP's_error_percent": {"HSE06": 22, "r²SCAN": 31, "PBEsol": 5}}, "VASP's_error_in_b_in_HSE06_percent": -2}}, "¹¹B": {"I": "3/2", "γ/2π_MHz/T": 13.663, "Q_barn": 0.04059, "natural_abundance_percent": 80.1, "tests_on_radicals": {"with s-like spin": {"all_electron_a_in_HSE06_MHz": 375, "VASP's_error_percent": {"HSE06": 1, "r²SCAN": 2, "PBEsol": 4}}, "with pure p spin": {"all_electron_a_in_HSE06_MHz": -22.0, "VASP's_error_percent": {"HSE06": 99, "r²SCAN": -81, "PBEsol": 5}}, "VASP's_error_in_b_in_HSE06_percent": 2}}, "¹³C": {"I": "1/2", "γ/2π_MHz/T": 10.708, "natural_abundance_percent": 1.07, "tests_on_radicals": {"with s-like spin": {"all_electron_a_in_HSE06_MHz": 288, "VASP's_error_percent": {"HSE06": 1, "r²SCAN": 9, "PBEsol": 5}}, "with pure p spin": {"all_electron_a_in_HSE06_MHz": 83.2, "VASP's_error_percent": {"HSE06": 5, "r²SCAN": 40, "PBEsol": 19}}, "VASP's_error_in_b_in_HSE06_percent": 3}}, "²⁹Si": {"I": "1/2", "γ/2π_MHz/T": -8.465, "natural_abundance_percent": 4.6832, "tests_on_radicals": {"with s-like spin": {"all_electron_a_in_HSE06_MHz": -416, "VASP's_error_percent": {"HSE06": 1, "r²SCAN": -5, "PBEsol": 2}}, "with pure p spin": {"all_electron_a_in_HSE06_MHz": -145, "VASP's_error_percent": {"HSE06": 3, "r²SCAN": -15, "PBEsol": 8}}, "VASP's_error_in_b_in_HSE06_percent": -1}}}, "about_the_shells": "No symmetry was imposed on the runs. The approximate point group has those of the crystal's operations that keep the nearby atoms within 0.07 Å (0.2 Å in a flexible network, if its bonds match), and the main spins and their couplings within 15%, in HSE06 or on a mesh if one was run. Spins and tensors are averaged over it, since the supercell and its k-point often have less symmetry than the defect. Where they split like nuclei by more than that, the group found is too low. A shell is the nuclei of one element that lie about as far from the defect's middle and whose principal values match within about 5% of the largest, by symmetry or by chance. Its values are their mean, and its place, neighbours and axis are those of one of them. Only the defect's own atoms, those with the most spin and the most strongly coupled are given, and none that lies nearly as close to the defect's image in the next cell. The values are for one frozen structure, whose spin can be gathered on fewer atoms than ESR finds. A real centre that hops or tunnels between like distortions shows their average, and one on another of the host's sites may differ.", "approximate_point_group": "C1", "shells": [{"nucleus": "⁶⁹Ga", "count": 1, "role": "the defect's own", "place_Å": "0.77 1.33 0.01", "from_the_nearest_atom_with_the_most_spin_Å": 2.15, "neighbours": "4 C at 1.98 to 2.15 Å", "spin_on_each_atom": {"HSE06": 0.066, "DD-PBE0": 0.061, "r²SCAN": 0.056, "PBEsol": 0.052, "PBEsol on the mesh": 0.058}, "spin_in_its_sphere_in_HSE06": {"s": -0.005, "p": 0.059, "d": 0.015}, "isotropic_a_MHz": {"HSE06": -129, "DD-PBE0": -107, "r²SCAN": -114, "PBEsol": -40.6, "PBEsol on the mesh": -34.7}, "axial_b_MHz": {"HSE06": 41.4, "DD-PBE0": 38.2, "r²SCAN": 36.3, "PBEsol": 30.4, "PBEsol on the mesh": 32.4}, "principal_values_in_HSE06_MHz": [-170, -170, -46.1], "axis_of_b_in_HSE06": "-0.08 0.96 0.28", "quadrupole_coupling_eQVzz/h_MHz": {"HSE06": 48.5, "DD-PBE0": 44.9, "r²SCAN": 43.1, "PBEsol": 36.5, "PBEsol on the mesh": 39.1}, "η_in_HSE06": 0.12}, {"nucleus": "¹¹B", "count": 1, "role": "the defect's own", "place_Å": "-0.77 -1.33 -0.01", "from_the_nearest_atom_with_the_most_spin_Å": 1.67, "neighbours": "4 C at 1.67 to 1.82 Å", "spin_on_each_atom": {"HSE06": 0.002, "DD-PBE0": 0.005, "r²SCAN": 0.0, "PBEsol": 0.011, "PBEsol on the mesh": 0.014}, "spin_in_its_sphere_in_HSE06": {"s": -0.004, "p": -0.001}, "isotropic_a_MHz": {"HSE06": -19.3, "DD-PBE0": -16.3, "r²SCAN": -19.9, "PBEsol": -9.68, "PBEsol on the mesh": -9.91}, "core's_part_of_a_in_HSE06_MHz": -0.11, "axial_b_MHz": {"HSE06": 1.57, "DD-PBE0": 1.58, "r²SCAN": 1.56, "PBEsol": 1.54, "PBEsol on the mesh": 1.74}, "principal_values_in_HSE06_MHz": [-21.9, -19.8, -16.2], "axis_of_b_in_HSE06": "0.46 0.89 -0.02", "quadrupole_coupling_eQVzz/h_MHz": {"HSE06": 0.71, "DD-PBE0": 0.72, "r²SCAN": 0.74, "PBEsol": 0.71, "PBEsol on the mesh": 0.75}, "η_in_HSE06": 0.64}, {"nucleus": "¹³C", "count": 1, "role": "the one with the most spin in HSE06", "place_Å": "0.64 -0.71 -0.66", "neighbours": "1 B at 1.67 Å, 2 Si at 1.89 Å and 1 Ga at 2.15 Å", "spin_on_each_atom": {"HSE06": 0.391, "DD-PBE0": 0.35, "r²SCAN": 0.342, "PBEsol": 0.261, "PBEsol on the mesh": 0.28}, "spin_in_its_sphere_in_HSE06": {"s": 0.012, "p": 0.21}, "isotropic_a_MHz": {"HSE06": 36.5, "DD-PBE0": 31.0, "r²SCAN": 57.8, "PBEsol": 23.3, "PBEsol on the mesh": 25.4}, "core's_part_of_a_in_HSE06_MHz": -43.1, "axial_b_MHz": {"HSE06": 37.3, "DD-PBE0": 33.7, "r²SCAN": 33.7, "PBEsol": 24.7, "PBEsol on the mesh": 26.3}, "principal_values_in_HSE06_MHz": [111, -0.93, -0.65], "axis_of_b_in_HSE06": "-0.04 0.96 0.27"}, {"nucleus": "¹³C", "count": 1, "place_Å": "-0.75 -3.04 -0.62", "from_the_nearest_atom_with_the_most_spin_Å": 2.72, "neighbours": "1 B at 1.82 Å and 3 Si at 1.88 to 1.89 Å", "spin_on_each_atom": {"HSE06": 0.112, "DD-PBE0": 0.11, "r²SCAN": 0.112, "PBEsol": 0.099, "PBEsol on the mesh": 0.108}, "spin_in_its_sphere_in_HSE06": {"s": 0.008, "p": 0.065}, "isotropic_a_MHz": {"HSE06": 43.9, "DD-PBE0": 39.7, "r²SCAN": 48.0, "PBEsol": 31.9, "PBEsol on the mesh": 37.8}, "core's_part_of_a_in_HSE06_MHz": -12.5, "axial_b_MHz": {"HSE06": 11.5, "DD-PBE0": 11.4, "r²SCAN": 11.6, "PBEsol": 10.0, "PBEsol on the mesh": 10.7}, "principal_values_in_HSE06_MHz": [66.9, 32.4, 32.3], "axis_of_b_in_HSE06": "0.12 0.97 0.22"}, {"nucleus": "²⁹Si", "count": 1, "place_Å": "2.29 -1.37 0.00", "from_the_nearest_atom_with_the_most_spin_Å": 1.89, "neighbours": "4 C at 1.89 to 1.90 Å", "spin_on_each_atom": {"HSE06": 0.007, "DD-PBE0": 0.008, "r²SCAN": 0.005, "PBEsol": 0.01, "PBEsol on the mesh": 0.01}, "spin_in_its_sphere_in_HSE06": {"s": -0.003, "p": -0.002, "d": 0.009}, "isotropic_a_MHz": {"HSE06": 24.5, "DD-PBE0": 20.9, "r²SCAN": 21.1, "PBEsol": 13.0, "PBEsol on the mesh": 11.7}, "axial_b_MHz": {"HSE06": -1.44, "DD-PBE0": -1.39, "r²SCAN": -1.26, "PBEsol": -1.17, "PBEsol on the mesh": -0.8}, "principal_values_in_HSE06_MHz": [26.6, 25.3, 21.6], "axis_of_b_in_HSE06": "0.82 -0.54 0.21"}, {"nucleus": "¹³C", "count": 1, "place_Å": "2.33 -3.14 -0.66", "from_the_nearest_atom_with_the_most_spin_Å": 2.96, "neighbours": "4 Si at 1.88 to 1.89 Å", "spin_on_each_atom": {"HSE06": 0.059, "DD-PBE0": 0.059, "r²SCAN": 0.059, "PBEsol": 0.056, "PBEsol on the mesh": 0.047}, "spin_in_its_sphere_in_HSE06": {"s": 0.002, "p": 0.037}, "isotropic_a_MHz": {"r²SCAN": 12.2, "PBEsol": 5.15, "PBEsol on the mesh": 7.33}, "core's_part_of_a_in_HSE06_MHz": -7.69, "axial_b_MHz": {"HSE06": 6.85, "DD-PBE0": 6.81, "r²SCAN": 6.86, "PBEsol": 6.2, "PBEsol on the mesh": 4.96}, "principal_values_in_HSE06_MHz": [22.2, 1.71, 1.49], "axis_of_b_in_HSE06": "-0.27 0.96 0.11"}, {"nucleus": "²⁹Si", "count": 1, "place_Å": "0.75 -0.49 -2.53", "from_the_nearest_atom_with_the_most_spin_Å": 1.89, "neighbours": "4 C at 1.88 to 1.90 Å", "spin_on_each_atom": {"HSE06": 0.004, "DD-PBE0": 0.005, "r²SCAN": 0.002, "PBEsol": 0.006, "PBEsol on the mesh": 0.007}, "spin_in_its_sphere_in_HSE06": {"s": -0.002, "p": -0.005, "d": 0.007}, "isotropic_a_MHz": {"HSE06": 21.0, "DD-PBE0": 18.1, "r²SCAN": 18.9, "PBEsol": 12.2, "PBEsol on the mesh": 12.7}, "axial_b_MHz": {"HSE06": 0.44, "DD-PBE0": 0.32, "r²SCAN": 0.34, "PBEsol": 0.06, "PBEsol on the mesh": 0.12}, "principal_values_in_HSE06_MHz": [21.9, 20.7, 20.4], "axis_of_b_in_HSE06": "-0.07 0.98 0.16"}, {"nucleus": "¹³C", "count": 1, "place_Å": "-0.85 2.23 -0.70", "from_the_nearest_atom_with_the_most_spin_Å": 3.29, "neighbours": "3 Si at 1.85 to 1.87 Å and 1 Ga at 1.98 Å", "spin_on_each_atom": {"HSE06": 0.063, "DD-PBE0": 0.063, "r²SCAN": 0.062, "PBEsol": 0.058, "PBEsol on the mesh": 0.048}, "spin_in_its_sphere_in_HSE06": {"s": 0.002, "p": 0.038}, "isotropic_a_MHz": {"HSE06": 6.44, "DD-PBE0": 5.36, "r²SCAN": 10.1, "PBEsol": 3.96, "PBEsol on the mesh": 4.61}, "core's_part_of_a_in_HSE06_MHz": -7.89, "axial_b_MHz": {"HSE06": 7.06, "DD-PBE0": 7.02, "r²SCAN": 7.02, "PBEsol": 6.32, "PBEsol on the mesh": 5.0}, "principal_values_in_HSE06_MHz": [20.6, -0.67, -0.57], "axis_of_b_in_HSE06": "-0.46 0.89 0.00"}], "agreement_between_methods": {"about": "Each is against HSE06. The overlap is 1 − Σ|s − s′|/Σ(|s| + |s′|) over all atoms, and is 1 where their spins are the same. The counts and the mean are over the shells above that have a principal value of 5 MHz or more in HSE06, and the mean is of the changes' sizes, in the principal value whose axis lies nearest to that of HSE06's largest.", "DD-PBE0": {"overlap_of_the_atoms'_spins": 0.95, "shells_with_the_same_sign_of_a": "8 of 8", "same_strongest_shell": true, "mean_change_in_the_largest_principal_value_percent": 11}, "r²SCAN": {"overlap_of_the_atoms'_spins": 0.93, "shells_with_the_same_sign_of_a": "8 of 8", "same_strongest_shell": true, "mean_change_in_the_largest_principal_value_percent": 11}, "PBEsol": {"overlap_of_the_atoms'_spins": 0.83, "shells_with_the_same_sign_of_a": "8 of 8", "same_strongest_shell": false, "mean_change_in_the_largest_principal_value_percent": 36}}, "host_crystal": {"space_group": "P6_3mc", "primitive_cell_Å": ["3.0779 0.0000 0.0000", "-1.5390 2.6655 0.0000", "0.0000 0.0000 10.0772"], "supercell_matrix": [[0, 4, 0], [2, -1, -1], [-5, -2, 0]], "nearest_image_Å": 12.3}, "run_times": ["a rough start in PBEsol or PBEsol+U, an HSE06 relaxation, and the couplings in HSE06 and then in the three other methods, and in PBEsol on a mesh, in VASP (160 atoms): 4,546 s on 16 vCPUs (AMD EPYC)."]}